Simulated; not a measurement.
{"formula": "MgCdSi2As4", "space_group": "I-4", "property": "spin–orbit splittings at the band edges", "method": {"name": "r²SCAN with spin–orbit coupling", "program": "dft", "known_error": "In our tests on 11 semiconductors with no atom heavier than tellurium, r²SCAN's split-off energies were typically 5% under the measured ones (in Carrier and Wei, arXiv:cond-mat/0403409), while its gaps are usually too narrow, and its spin splittings have had only one test against measurement (Sakano et al., arXiv:1205.3005)."}, "notes": ["The bands, and so the gap, were made self-consistent with spin–orbit coupling, with no atom moved.", "Coordinates of k are in the reciprocal axes of the conventional cell.", "The remaining notes are on the crystal's structure and ground state.", "The gap in r²SCAN is typically 20 to 30% too narrow, by our tests."], "structure": {"cell": {"a": 5.912, "c": 10.823}, "sites": [["Mg", "2a", 0, 0, 0], ["Cd", "2c", 0, 0.5, 0.25], ["Si", "2b", 0, 0, 0.5], ["Si", "2d", 0, 0.5, 0.75], ["As", "8g", 0.2114, 0.2535, 0.6229]], "relaxed_in": "r²SCAN", "starting_structure": "a calculated one from the Open Quantum Materials Database"}, "values": {"r²SCAN_gap_without_the_coupling_eV": 1.58, "r²SCAN_gap_with_the_coupling_eV": 1.53, "valence_top_at": "near k = (0.01, 0, 0)", "conduction_bottom_at": "near k = (0, 0, 0.09)", "valence_split_off_energy_eV": 0.29, "valence_spin_splitting_meV": 5, "valence_spin_splitting_coefficient_α_eV_Å": 0.21, "conduction_spin_splitting_meV": 0}, "ground_state": {"method": "r²SCAN", "program": "dft", "energy_above_hull_meV_per_atom": 0, "magnetic_order": "none"}, "notes_on_the_results": {"notes": ["Without the coupling, the valence edge at Γ has three levels within 221 meV. With it, the second pair of levels there lies 173 meV lower than the first, and the third 417 meV lower. That fits one threefold level which the crystal field has split, with a split-off energy of 289 meV, though the levels' orbitals weren't examined.", "Without the coupling, the conduction edge isn't a threefold level that lies clear of the other bands, so it gets no split-off energy.", "Spins at the valence edge: the band's two branches lie 4.6 meV apart. The edge lies 0.011 Å⁻¹ from Γ, where time reversal makes them meet, and 1.0 meV higher than the band there. Near Γ they part by 2αk, with a linear coefficient α of 0.21 eV Å across [0 0 1] and next to nothing along it. The spins turn the opposite way to k as k goes round the point, in Dresselhaus's pattern. Their component along any one axis makes up at most 50% of their squared length, with each direction of k weighted by its splitting squared.", "Spins at the conduction edge: the band's two branches lie within 1 meV of each other. The edge lies 0.054 Å⁻¹ from Γ, where time reversal makes them meet, and 29 meV lower than the band there. That is more than the splitting, so the edge has been moved by something else, and no Rashba coefficient describes it."]}, "run_times": {"this_property": ["r²SCAN+SOC single point with band energies (8 atoms, 4×4×4 k-mesh, with a search for the band edges): 83 s on 16 vCPUs (Intel Xeon)."]}}